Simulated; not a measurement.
{"formula": "K3CrO4", "space_group": "Fmm2", "property": "piezoelectric response", "method": {"name": "r²SCAN+U (U = 1 eV on Cr), from the Berry phases and stresses of strained cells, the Born charges and the vibrations at Γ, at 0 K, with those charges from Berry phases, and with the electronic permittivity in HSE06, in its magnetic order", "program": "dft", "known_error": "In our tests of r²SCAN on three crystals like wurtzite, d₃₃ was 2 to 20% from the measured one, and a soft crystal's coefficients, or those whose electrons' and atoms' parts largely cancel, can be much further off; none of those tests was on a magnet."}, "notes": ["Perturbation theory here doesn't take r²SCAN with spin, so the electronic permittivity, on which k² and g rest in part, is HSE06's. In our tests HSE06's electronic permittivity was 5% below the measured one in MnO, and 7 to 25% below PBEsol+U's in four oxides.", "The coefficients are the independent ones of one domain, in Voigt's notation, with x along a and y in the plane of a and b. e is for a held strain, and d for a free crystal. Both change sign in the inverted crystal.", "The remaining notes are on the crystal's structure and ground state.", "r²SCAN+U can choose the wrong magnetic order, or give one to a crystal that really has none."], "caution": "The crystal's structure or ground state is in some doubt; see the notes after the results.", "structure": {"cell": {"a": 8.024, "b": 10.095, "c": 6.81}, "sites": [["K", "4a", 0, 0, 0], ["K", "8b", 0.25, 0.25, 0.156], ["Cr", "4a", 0, 0, 0.4997], ["O", "8c", 0, 0.1479, 0.3751], ["O", "8d", 0.1714, 0, 0.6464]], "relaxed_in": "r²SCAN+U (U = 1 eV on Cr)", "starting_structure": "a calculated one from the Materials Project"}, "values": {"largest_longitudinal_e_C_per_m2": 0.45, "largest_longitudinal_d_pC_per_N": 9.4, "largest_shear_d_pC_per_N": 18.2, "size_of_hydrostatic_d_pC_per_N": 11.8, "largest_longitudinal_g_mV_m_per_N": 132, "largest_thickness_coupling_k2_percent": 5.4, "largest_shear_thickness_coupling_k2_percent": 4.8, "largest_clamped_film_e31f_C_per_m2": 0.34, "largest_harvesting_figure_GPa": 1.4, "e_C_per_m2": {"e15": 0.18, "e24": 0.23, "e31": 0.49, "e32": 0.23, "e33": 0.39}, "d_pC_per_N": {"d15": 13.0, "d24": 18.2, "d31": 8.2, "d32": -1.8, "d33": 5.4}, "elastic_constants_GPa": {"C11": 55.2, "C12": 34.5, "C13": 19.2, "C22": 84.6, "C23": 18.9, "C33": 49.3, "C44": 12.8, "C55": 14.2, "C66": 33.5}}, "ground_state": {"method": "r²SCAN+U", "program": "dft", "energy_above_hull_meV_per_atom": 43, "magnetic_order": "antiferromagnetic", "kind_of_order_is_decided_in_this_method": false}, "notes_on_the_results": {"notes": ["The longitudinal e is largest in size along (x, y, z) = (0.63, 0.00, 0.78), at +0.45 C/m². Of that, −0.31 comes from the electrons with the atoms held, and +0.76 from the atoms' shifts.", "A plate's most nearly longitudinal thickness vibration has a coupling k² of up to 5.4%, with the plate's normal along (x, y, z) = (0.66, 0.00, 0.75). Along it, the static permittivity with the cell held is 8.1, and the stiffness against stretching is 50 GPa. A shear thickness vibration's k² is up to 4.8%, with the normal along b. Its motion is along (x, y, z) = (0.00, 0.00, 1.00), with an e of 0.23 C/m² in size and a stiffness at zero field of 12.8 GPa. The static permittivity along that normal is 9.5.", "In a film that its substrate holds in the plane, the transverse coefficient e₃₁,f, which is the charge on its faces for a stretch in the plane, is up to 0.34 C/m² in size, with the film's normal along c. With that normal, e₃₁,f is +0.34 C/m² for a stretch along (x, y, z) = (1.00, 0.00, 0.00), against +0.08 for one across that. Of the +0.34, −0.28 comes from the electrons with the atoms held, and +0.62 from the atoms' shifts, to which the vibration at 713 cm⁻¹ (76% O and 24% Cr, by kinetic energy) gives +0.36. The harvesting figure e₃₁,f²/ε is up to 1.4 GPa, with the normal along c, where the film's relative permittivity is 9.6.", "In size, the largest longitudinal d is 9.4 pC/N, along (x, y, z) = (0.74, 0.00, 0.67). The largest voltage coefficient g of a plate with electrodes on its faces, which is d over the free crystal's permittivity, both along its normal, is 132 mV m/N, along (x, y, z) = (0.80, 0.00, 0.60). The largest shear coefficient of any cut is 18.2 pC/N in size, with the field along b, and the shear in a plane that contains the field. The hydrostatic coefficient, which is the polarisation that an equal pressure on all sides gives, is 11.8 pC/N in size. For a field along the polar axis, in whichever sense gives the larger result, the least of the three principal strain coefficients is −1.8 pC/N.", "For comparison, the crystal was relaxed again and calculated wholly in PBEsol, with a U of 2.8 eV on Cr. Its volume there is 1.0% smaller. Its gap on the k-mesh is then 0.67 eV. That gives a largest longitudinal e of 0.47 C/m² and d of 12.0 pC/N. That relaxation, and any run in PBEsol with phonons or Berry phases, count in this record's times, but not in its values.", "The remaining notes are on the crystal's structure and ground state.", "The crystal's relaxation began in space group I-42m with 8 atoms in the primitive cell, and didn't keep that symmetry.", "The crystal lies 43 meV per atom above another structure of this formula, one from Alexandria in space group Pnma.", "The magnetic order is undecided, since the lowest states are too close to rank with confidence.", "The pattern of the opposed spins is in doubt, since the order that was lowest in rougher runs seems to lack a change of structure by which the ground state gained. The gap depends on the order: in r²SCAN+U and on the same k-points, another state, with a net moment of 1.0 μB per formula unit, has a gap that is 0.24 eV narrower.", "In our tests on oxides of tetravalent or pentavalent Cr, so narrow a gap in r²SCAN with a U was typically a quarter of HSE06's. So it may be several times too narrow, though the only one that we could set against measurement was too wide."]}, "run_times": {"this_property": ["r²SCAN+U finite-difference Γ-point phonons with their ground state (16 atoms, 96 k-points, spin-polarised): 4.6 min on 16 vCPUs (AMD EPYC).", "r²SCAN+U single point with Berry-phase polarisation, 26 runs (16 atoms, spin-polarised): from 15 s to 60 s (both of those: 180 k-points) on 16 vCPUs (AMD EPYC), summing to 16 min.", "HSE06 single point (16 atoms, 32 k-points, spin-polarised): 3.5 min on 16 vCPUs (AMD EPYC).", "HSE06 DFPT permittivity and Born charges with their ground state (16 atoms, 32 k-points, further k-points of its own for the field's response, spin-polarised): 3.0 min on 32 vCPUs (AMD EPYC).", "PBEsol+U single point, 6 runs (16 atoms, spin-polarised): from 9 s (3×3×3 k-mesh, light settings) to 29 s (144 k-points) on 4 vCPUs (AMD EPYC), summing to 95 s.", "PBEsol+U search for the lowest filling of the orbitals, 2 runs (16 atoms, 16 k-points, spin-polarised, light settings): 8 to 40 s each on 4 vCPUs (AMD EPYC).", "PBEsol+U relaxation (16 atoms, 72 k-points, spin-polarised, 5 steps): 13 s on 16 vCPUs (AMD EPYC).", "PBEsol+U single point with band energies, 2 runs (16 atoms, 144 k-points, spin-polarised): 14 s (bands at 34 k-points) and 19 s (bands at 110 k-points) on 16 vCPUs (AMD EPYC).", "PBEsol+U DFPT Γ-point phonons, permittivity and Born charges with their ground state (16 atoms, 96 k-points, further k-points of its own for the field's response, spin-polarised): 99 s on 16 vCPUs (AMD EPYC).", "PBEsol+U single point with Berry-phase polarisation, 7 runs (16 atoms, 384 k-points, spin-polarised): 16 to 33 s each on 16 vCPUs (AMD EPYC), summing to 3.0 min.", "Together these used 9.7 vCPU-hours."]}}